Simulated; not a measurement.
{"formula": "NaDySe2", "space_group": "R-3m", "property": "point defect", "of": {"defect": "Na on Dy's site"}, "method": {"name": "DD-RSH-CAM supercell at one k-point, with the atoms held where r²SCAN+rVV10 left them after a search in PBEsol, and corrected for its size", "program": "VASP 6.6.1, with our DFT code for the band gap and the permittivities, and pydefect 0.10.1 for the correction"}, "notes": ["Charges from 0 to −2 were calculated, in a supercell of 48 atoms whose images lie 11.0 Å apart. There, at one mean-value k-point, away from Γ, VASP relaxed nine defect structures with PBEsol, and then, with r²SCAN+rVV10, the best at each charge that the defect held. A relaxation stops, often at its first step in the second functional, once it is predicted to gain under 4 meV more in the first or 8 meV in the second, and that gain is counted. One that runs out of steps may have up to 50 meV left. The size correction (after Kumagai and Oba) uses a static permittivity of 8.8 to 15.2 by axis.", "This Na has no valence electron left to give once the defect's charge is −2, so at 0 the further holes are on the host's atoms. Only the nearest neighbours are listed, so longer bonds may be left out.", "The remaining notes are on the crystal's structure and ground state.", "Dy is calculated as trivalent, with its 4f electrons held in the core, so their moment and levels are left out. Its PAW file is pslibrary's, regenerated with an added f projector that was set by agreement with VASP.", "The gap in r²SCAN+rVV10 is usually too narrow, but the 4f levels that are left out, above all Pr's and Tb's, can really lie inside a wide gap, and make the real one narrower still."], "caution": "Some of these results are doubtful; see the notes after them.", "values": {"host_band_gap_eV": 3.1, "stable_charges": [0, -2], "further_charges_may_be_stable": true, "transition_levels": [{"charges": "0/-2", "above_valence_band_eV": 0.75, "below_conduction_band_eV": 2.35}]}, "structure": {"cell": {"a": 4.103, "c": 20.584}, "sites": [["Na", "3a", 0, 0, 0], ["Dy", "3b", 0, 0, 0.5], ["Se", "6c", 0, 0, 0.2442]], "relaxed_in": "r²SCAN+rVV10", "starting_structure": "a calculated one from the Materials Project"}, "ground_state": {"method": "r²SCAN+rVV10", "program": "our DFT code", "energy_above_hull_meV_per_atom": 0, "magnetic_order_without_4f_moments": "none"}, "notes_on_the_results": {"notes": ["VASP then ran DD-RSH-CAM on three of the defect's structures and on the perfect cell, with the atoms held. Those are the states that were stable in r²SCAN or might become so, and the hybrid hasn't tested any other charge. The valence-band top is the perfect cell's highest level, moved by r²SCAN's step from its k-point to the true top, and the gap of 3.1 eV is DD-RSH-CAM's by our DFT code. The 4f electrons of Dy are held in the core, so any band edge, level or trapping that they would bring is left out. DD-RSH-CAM's share of exact exchange falls from 100% at short range to 18% at long range, which is the inverse of the crystal's electronic permittivity, and is half way between at 0.4 Å.", "As the Fermi level rises through the gap, the defect's charge goes from 0 to −2. (0/−2) lies 0.75 eV above the valence-band top and 2.35 eV below the conduction-band bottom. It takes more than one electron at once (negative U), and there the charge −1 lies 0.14 eV higher. No positive state was found to be stable in the gap.", "Counting from the valence-band top, the study from r²SCAN+rVV10's energies, in HSE06's gap of 2.6 eV, has (0/−1) not settled; (−1/−2) at 0.62 eV. That puts (−1/−2) 1.99 eV below HSE06's conduction-band bottom. That study's energy at a charge of −1 isn't plain r²SCAN's, whose self-interaction tends to spread a carrier. The trapped hole's energy is taken from its orbital, as calculated in the same structure without that carrier.", "At a charge of −2, it has 6 Se at 2.98 Å, where Dy had 6 Se at 2.86 Å. At a charge of 0, it has 6 Se at 2.74 to 3.04 Å, where Dy had 6 Se at 2.86 Å, and lies 0.5 Å off the site, and 2 Se atoms have moved 0.8 Å towards the defect's site, and two Se have formed a bond of 2.49 Å.", "With self-interaction taken out, the study in r²SCAN traps a hole 0.62 eV from the valence-band top, at a charge of −1. Methods can differ by half an eV or more on such a carrier, even on one structure.", "No run was made at a positive charge, since the search stops where PBEsol shows no level of the defect's own for more holes, so such a state isn't ruled out."], "on_the_method": {"known_error": "This sort of defect wasn't checked systematically, but donors' levels deeper than 0.1 eV were 0.4 eV from measured ones on average, and anion vacancies' 0.2 eV."}}, "run_times": {"this_property": ["Our DFT code, r²SCAN DFPT permittivity and Born charges with their ground state (4 atoms, 108 k-points, 864-point k-mesh for the field's response in a reduced basis, 1,176-point k-mesh for the sum of the electric susceptibility): 3.4 min on 4 vCPUs (AMD EPYC).", "Our DFT code, RPA@r²SCAN dielectric matrix at one q-point with its ground state (4 atoms, 4 k-points, 898 empty bands, 150 eV screening cutoff): 15 s on 16 vCPUs (Intel Xeon).", "Our DFT code, DD-RSH-CAM single point (4 atoms, 108 k-points): 21 s on 16 vCPUs (Intel Xeon).", "Our DFT code, r²SCAN single point, 2 runs (4 atoms): 6 s (108 k-points) and 8 s (400 k-points) on 4 vCPUs (AMD EPYC).", "Our DFT code, r²SCAN single point with band energies, 3 runs (4 atoms): from 6 s (108 k-points, bands at 8 k-points) to 7 s (196 k-points, bands at 4 k-points) on 4 vCPUs (AMD EPYC), summing to 20 s.", "Our DFT code, HSE06 single point (4 atoms, 108 k-points): 13 s on 16 vCPUs (AMD EPYC).", "Our DFT code, r²SCAN DFPT Γ-point phonons, permittivity and Born charges with their ground state (4 atoms, 108 k-points, 864-point k-mesh for the field's response in a reduced basis, 1,176-point k-mesh for the sum of the electric susceptibility): 4.5 min on 4 vCPUs (AMD EPYC).", "pydefect, finite-size charge corrections, 15 runs: 2 to 4 s each on 4 vCPUs, summing to 42 s.", "Its runs, timed or not, include those on the perfect crystal, and the semilocal search for the defect's structures."]}}